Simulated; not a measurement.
{"material": "amorphous Hf₀.₉Sc₀.₁O₁.₉₅ on GaN", "family": "amorphous insulators on GaN and silicon carbide", "design": {"channel": "GaN", "host": "Hf", "guest": "Sc", "share": 0.1, "nitrogen": 0}, "what": "one cell of amorphous Hf₀.₉Sc₀.₁O₁.₉₅", "formula": "Hf32Sc4O70", "method": "Quenched from the melt with the learned potential PET-MAD, which also gave the vibrations, and relaxed with its cell in r²SCAN (our DFT code). The gap with vibrations is from one snapshot, so its difference from the gap at rest is noisy. A gap is at Γ. It passes over one filled level for every 20 anions, and up to as many empty ones that are spread over fewer than ten atoms. The optical permittivity is from r²SCAN in VASP.", "check_against_measurements": {"summary": "Barriers for holes were compared with 18 photoemission values from three groups, mostly of simple oxides on GaN. A change of insulator within one group's values was 0.63 eV off, against 1.03 eV for predicting no change, but among the metal oxides alone it was hardly better than predicting no change. Barriers for electrons failed the same check (1.6 eV off, no better than no change), and oxynitrides, the interface's own dipole and the other properties are unchecked.", "properties": {"barrier for holes": {"bar": "missed, with an error in a change of 0.63 eV, where 0.5 was allowed and predicting no change gives 1.03", "least_change_taken_as_resolved": "0.65 eV"}}, "failed": {"barrier for electrons": "an error in a change of 1.63 eV, against a bar of 0.50 and 1.60 for predicting no change"}}, "known_limit": "Against 12 measured cases on GaN and SiC, ten of this method's conduction edges were within about 0.8 eV, as often high as low. MgO's was about 3 eV too low, and that of an oxide of Al and Ti 1.5 eV too high. So a change in the barrier for electrons between insulators was no better than predicting none.", "caveats": ["By our own rule, a cell is partly crystallised if its cations' strongest Bragg peak is over half a perfect crystal's. Glassy ones have 0.15 to 0.4 of it, and some lie between.", "The hybrid's gaps of these glasses can miss those of real films by about 2 eV either way. Silica's is 9.9 eV against a measured 8.9 (Afanas'ev and Stesmans, 2000), and MgO's barriers on GaN are 2.3 eV for holes and 0.1 for electrons, against a measured 1.2 and 2.8 (Supardan and colleagues, 2019)."], "quench_ps": 13.8, "partly_crystallised": false, "density_g_cm3": 8.853, "optical_permittivity_zz": 4.283, "gap_ev": {"r2scan": 4.67, "hse06": 5.823, "dielectric_dependent_pbe0": 6.429, "dielectric_dependent_pbe0_with_vibrations": 5.959}, "cations": {"Hf": {"anions_around": 6.531, "median_bond_angstrom": 2.11}, "Sc": {"anions_around": 6.5, "median_bond_angstrom": 2.146}}, "largest_force_left_ev_angstrom": 0.02, "structure_from_learned_potential": {"lattice_angstrom": [[10.964, 0.0, 0.0], [0.0, 10.964, 0.0], [0.0, 0.0, 10.964]], "sites_fractional": [["O", 0.5283, 0.2908, 0.6452], ["Sc", 0.2765, 0.7113, 0.0202], ["O", 0.0285, 0.4899, 0.6818], ["O", 0.3712, 0.3096, 0.8643], ["Hf", 0.7128, 0.2281, 0.2582], ["Hf", 0.4877, 0.5239, 0.2233], ["Hf", 0.8214, 0.1864, 0.527], ["Hf", 0.5898, 0.714, 0.4352], ["Hf", 0.8573, 0.4669, 0.604], ["Hf", 0.2918, 0.443, 0.7725], ["O", 0.1882, 0.6028, 0.3918], ["O", 0.559, 0.1001, 0.8814], ["O", 0.1219, 0.1261, 0.2448], ["O", 0.404, 0.7512, 0.8991], ["O", 0.9685, 0.5008, 0.4554], ["O", 0.0189, 0.7206, 0.5642], ["O", 0.1303, 0.3407, 0.8563], ["Hf", 0.8282, 0.7589, 0.8465], ["O", 0.1399, 0.8484, 0.0156], ["O", 0.0937, 0.387, 0.1217], ["O", 0.5502, 0.7136, 0.2263], ["O", 0.0367, 0.084, 0.7666], ["O", 0.7174, 0.8652, 0.2251], ["Hf", 0.6451, 0.2368, 0.7792], ["O", 0.0033, 0.2511, 0.5475], ["O", 0.1718, 0.3658, 0.3601], ["O", 0.8199, 0.5899, 0.1211], ["O", 0.6648, 0.4786, 0.6046], ["O", 0.234, 0.5942, 0.6426], ["O", 0.0548, 0.1615, 0.9891], ["O", 0.21, 0.8027, 0.7627], ["O", 0.6054, 0.0841, 0.1947], ["Hf", 0.2907, 0.2288, 0.2909], ["Hf", 0.8635, 0.9619, 0.2658], ["Hf", 0.5838, 0.3744, 0.4672], ["O", 0.978, 0.8357, 0.7608], ["O", 0.139, 0.9332, 0.5076], ["O", 0.5017, 0.5478, 0.4098], ["O", 0.3642, 0.0397, 0.279], ["Hf", 0.1001, 0.101, 0.584], ["O", 0.7941, 0.1535, 0.8824], ["Hf", 0.0868, 0.7711, 0.3952], ["O", 0.9877, 0.659, 0.2735], ["O", 0.8244, 0.3006, 0.6961], ["O", 0.8125, 0.6279, 0.7032], ["O", 0.9756, 0.6418, 0.8992], ["O", 0.9016, 0.386, 0.9435], ["Hf", 0.3728, 0.2049, 0.5866], ["Hf", 0.322, 0.9475, 0.4468], ["O", 0.7877, 0.3727, 0.4488], ["Sc", 0.9988, 0.2241, 0.1543], ["Hf", 0.1992, 0.5061, 0.2301], ["Hf", 0.3732, 0.7272, 0.6973], ["O", 0.4205, 0.2864, 0.421], ["O", 0.6902, 0.1079, 0.6489], ["Hf", 0.0818, 0.6694, 0.7323], ["Hf", 0.879, 0.8556, 0.5865], ["O", 0.6508, 0.1991, 0.4309], ["Hf", 0.4452, 0.9298, 0.9169], ["O", 0.3697, 0.8876, 0.0965], ["O", 0.3396, 0.7913, 0.5362], ["Hf", 0.1426, 0.4697, 0.5157], ["Sc", 0.1222, 0.9355, 0.8466], ["O", 0.2644, 0.3632, 0.6107], ["O", 0.0198, 0.9008, 0.197], ["O", 0.2455, 0.1364, 0.4611], ["Hf", 0.8603, 0.5226, 0.307], ["Hf", 0.2457, 0.197, 0.9298], ["O", 0.7458, 0.8788, 0.7355], ["O", 0.4702, 0.896, 0.7405], ["Hf", 0.7378, 0.424, 0.0315], ["O", 0.2057, 0.5716, 0.8778], ["O", 0.3368, 0.6167, 0.1631], ["Hf", 0.0602, 0.4824, 0.9642], ["Hf", 0.602, 0.9491, 0.6263], ["O", 0.281, 0.018, 0.9082], ["Hf", 0.9553, 0.2282, 0.8396], ["Hf", 0.6211, 0.5734, 0.752], ["Hf", 0.6832, 0.719, 0.0926], ["O", 0.6723, 0.6772, 0.9038], ["O", 0.1214, 0.6111, 0.0889], ["O", 0.8431, 0.0985, 0.1277], ["O", 0.8553, 0.1292, 0.3495], ["Hf", 0.6904, 0.0782, 0.0203], ["O", 0.4403, 0.5502, 0.7586], ["O", 0.9144, 0.0306, 0.5739], ["Hf", 0.205, 0.9754, 0.1627], ["O", 0.8475, 0.3567, 0.1975], ["O", 0.7412, 0.6257, 0.3849], ["O", 0.6117, 0.3852, 0.2766], ["O", 0.662, 0.4129, 0.8555], ["Hf", 0.5143, 0.9236, 0.2168], ["O", 0.3498, 0.3953, 0.211], ["O", 0.5578, 0.707, 0.6235], ["O", 0.2917, 0.172, 0.1004], ["O", 0.5974, 0.5383, 0.0771], ["O", 0.2268, 0.8537, 0.3006], ["O", 0.9207, 0.8582, 0.4058], ["O", 0.4529, 0.0412, 0.5525], ["Sc", 0.9909, 0.741, 0.0989], ["O", 0.5977, 0.9046, 0.0278], ["O", 0.2458, 0.1347, 0.6988], ["O", 0.8379, 0.819, 0.0194], ["O", 0.7072, 0.8579, 0.5059], ["O", 0.6666, 0.2614, 0.0643], ["O", 0.4994, 0.8725, 0.3893]]}, "structure_after_r2scan": {"lattice_angstrom": [[11.055, -0.072, -0.182], [-0.072, 10.598, 0.075], [-0.182, 0.075, 11.228]], "sites_fractional": [["O", 0.5248, 0.2851, 0.6521], ["Sc", 0.2743, 0.7197, 0.019], ["O", 0.0223, 0.4863, 0.6859], ["O", 0.3665, 0.3159, 0.8835], ["Hf", 0.7116, 0.2273, 0.258], ["Hf", 0.4867, 0.526, 0.2199], ["Hf", 0.8209, 0.1851, 0.5252], ["Hf", 0.5931, 0.7122, 0.4318], ["Hf", 0.8563, 0.4742, 0.6017], ["Hf", 0.2898, 0.443, 0.7776], ["O", 0.19, 0.5973, 0.4051], ["O", 0.5671, 0.1013, 0.8827], ["O", 0.1145, 0.1243, 0.2443], ["O", 0.4023, 0.7553, 0.9033], ["O", 0.966, 0.5115, 0.4606], ["O", 0.025, 0.7221, 0.5699], ["O", 0.1283, 0.3431, 0.861], ["Hf", 0.8325, 0.7672, 0.8463], ["O", 0.1368, 0.8618, 0.0139], ["O", 0.1074, 0.3835, 0.1174], ["O", 0.5528, 0.717, 0.2208], ["O", 0.0425, 0.1, 0.7563], ["O", 0.7256, 0.8641, 0.2185], ["Hf", 0.6536, 0.2302, 0.7742], ["O", 0.009, 0.2602, 0.5382], ["O", 0.1625, 0.3648, 0.3586], ["O", 0.8218, 0.6002, 0.1194], ["O", 0.6623, 0.4792, 0.601], ["O", 0.2295, 0.5889, 0.6507], ["O", 0.0547, 0.1538, 0.9891], ["O", 0.2124, 0.8074, 0.7657], ["O", 0.605, 0.0829, 0.1893], ["Hf", 0.2848, 0.2314, 0.2973], ["Hf", 0.8684, 0.9575, 0.2736], ["Hf", 0.5809, 0.3698, 0.4644], ["O", 0.9812, 0.8416, 0.7588], ["O", 0.1329, 0.9322, 0.4882], ["O", 0.5016, 0.5464, 0.4035], ["O", 0.3635, 0.0387, 0.284], ["Hf", 0.099, 0.0972, 0.574], ["O", 0.8005, 0.1475, 0.8859], ["Hf", 0.0874, 0.7643, 0.4], ["O", 0.0033, 0.6411, 0.2674], ["O", 0.831, 0.3002, 0.6948], ["O", 0.8137, 0.6412, 0.691], ["O", 0.9738, 0.6443, 0.8989], ["O", 0.9055, 0.3842, 0.9528], ["Hf", 0.371, 0.1959, 0.5899], ["Hf", 0.32, 0.9455, 0.4451], ["O", 0.7881, 0.3729, 0.4507], ["Sc", 0.9966, 0.2262, 0.148], ["Hf", 0.194, 0.5187, 0.2374], ["Hf", 0.3699, 0.7314, 0.7008], ["O", 0.4166, 0.2878, 0.4307], ["O", 0.694, 0.1057, 0.6452], ["Hf", 0.0823, 0.6705, 0.735], ["Hf", 0.8771, 0.8439, 0.5851], ["O", 0.6504, 0.1943, 0.4284], ["Hf", 0.4447, 0.9396, 0.9147], ["O", 0.365, 0.8961, 0.0939], ["O", 0.3308, 0.791, 0.542], ["Hf", 0.1336, 0.4528, 0.5189], ["Sc", 0.13, 0.9511, 0.8385], ["O", 0.2543, 0.3465, 0.6258], ["O", 0.0181, 0.8926, 0.2032], ["O", 0.2432, 0.1378, 0.4576], ["Hf", 0.8618, 0.5214, 0.3079], ["Hf", 0.2413, 0.2089, 0.9573], ["O", 0.748, 0.881, 0.7303], ["O", 0.4724, 0.9009, 0.7445], ["Hf", 0.738, 0.4312, 0.0221], ["O", 0.2072, 0.575, 0.8811], ["O", 0.334, 0.6236, 0.1653], ["Hf", 0.064, 0.4858, 0.9667], ["Hf", 0.6008, 0.9392, 0.6244], ["O", 0.2868, 0.0382, 0.9061], ["Hf", 0.9568, 0.2319, 0.8386], ["Hf", 0.6212, 0.5755, 0.7443], ["Hf", 0.6797, 0.7251, 0.0864], ["O", 0.6832, 0.668, 0.8986], ["O", 0.1217, 0.619, 0.0866], ["O", 0.8459, 0.1, 0.1349], ["O", 0.8498, 0.1252, 0.3549], ["Hf", 0.6996, 0.0735, 0.0229], ["O", 0.4425, 0.5521, 0.7579], ["O", 0.9174, 0.0254, 0.5698], ["Hf", 0.1995, 0.9725, 0.1674], ["O", 0.85, 0.3587, 0.2027], ["O", 0.7416, 0.625, 0.3786], ["O", 0.6073, 0.3817, 0.2782], ["O", 0.6694, 0.4124, 0.849], ["Hf", 0.506, 0.9234, 0.2163], ["O", 0.3445, 0.4003, 0.2228], ["O", 0.5561, 0.7174, 0.6199], ["O", 0.2901, 0.1695, 0.118], ["O", 0.5968, 0.5377, 0.0775], ["O", 0.2263, 0.8441, 0.3001], ["O", 0.9156, 0.8383, 0.4066], ["O", 0.4592, 0.0374, 0.5446], ["Sc", 0.9851, 0.742, 0.0968], ["O", 0.5924, 0.9016, 0.0284], ["O", 0.2519, 0.0835, 0.6757], ["O", 0.834, 0.8344, 0.0115], ["O", 0.7067, 0.8584, 0.5018], ["O", 0.6751, 0.2636, 0.0631], ["O", 0.4911, 0.8625, 0.3844]]}, "run_times": ["r²SCAN and HSE06 on the channel's crystal in our DFT code (4 atoms): 11 s on 16 vCPUs (Intel Xeon).", "melt, quench and vibrations of the glass with PET-MAD, 6 runs (106 atoms): 2,211 to 2,326 s each on 4 vCPUs (AMD EPYC).", "r²SCAN relaxation of the glass in our DFT code, 6 runs (106 atoms): 157 to 809 s each on 16 vCPUs (AMD EPYC, Intel Xeon).", "levels of the glass in our DFT code, once with HSE06 and twice with dielectric-dependent PBE0, 6 runs (106 atoms): 526 to 819 s each on 16 vCPUs (AMD EPYC, Intel Xeon).", "melt and quench of the insulator on the channel with PET-MAD, 10 runs (283 atoms): 843 to 2,110 s each on 16 vCPUs (AMD EPYC, Intel Xeon).", "r²SCAN relaxation of the stack in our DFT code, 10 runs (373 atoms): 414 to 1,133 s each on 16 vCPUs (AMD EPYC, Intel Xeon)."]}